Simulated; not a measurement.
{"property": "formation energy and charge levels of a defect in a 2D semiconductor or insulator", "host": "monolayer PtSe₂ (1T)", "formula": "PtSe2", "defect": "B on a site of Se", "symbol": "B_Se", "series": ["Atoms on a site of Se, in monolayer PtSe₂, with what is put in changing", "Monolayers with B on the site of an anion, with the host changing"], "method": "Plane-wave PAW DFT in our DFT code, on a free-standing monolayer that repeats only in its plane, with no symmetry and no vibrations. r²SCAN+rVV10 made 69 rough relaxations in a cell of 36 sites at one k-point, from different sites, remade bonds, random moves and net spins, and from the lowest neutral shapes among 120 relaxations in the learned potential PET-MAD and in another. r²SCAN+rVV10 relaxed the lowest few at each charge in the main cell of 75 sites at Γ, and HSE06, which has no dispersion here, relaxed the lowest few of those, and each charge's shape at the next. r²SCAN+rVV10 also tried HSE06's lowest. rev-vdW-DF2 relaxed only r²SCAN+rVV10's lowest, or failing that HSE06's. Each of these three functionals has its own lattice, which is held. Forces were brought under 0.025 eV/Å. The charges from −2 to +2 were tried. The screened hybrid is a single point on HSE06's structure. It is r²SCAN with a share of exact exchange that follows the sheet's calculated screening, from 6% at short range to 100% at long range. Spin–orbit coupling is only in the values that name it, which are single points with any moment along the normal. Each listed charge's lowest state in the main cell was tested by our DFT code's search for lower electronic states. A charged cell is corrected to a lone defect by our own form of the dielectric-slab correction (after Komsa and others, Phys. Rev. X 4, 031044), with r²SCAN+rVV10's static polarisabilities and the far atoms' potentials. The large cell has 192 sites.", "lab_check_and_known_error": "This kind missed its lab check for levels, sites and ionisation energies, and passed it for the type of doping. The levels were measured by tunnelling in Mo and W dichalcogenides on substrates, while these sheets are free, and are themselves uncertain by 0.1 to 0.35 eV. With spin–orbit shifts added, HSE06's one-electron levels missed 21 measured depths by 0.30 eV on average (14% of the gap, against a mark of 10%), mostly by being shallower, and ordered 87% of clearly different pairs rightly. Its charge transition levels missed 12 by 0.29 eV (15%), the screened hybrid's by 0.27 (14%), and both ordered only 55% rightly. HSE06 had the measured type of doping in 24 of 26 cases, and the site, shape or spin in 10 of 14, some of them measured on thicker crystals, and two hosts' ionisation energies missed by 3% on average. Before doubtful measurements were set aside those were 25 of 29, 10 of 15 and, for three hosts, 6%. No formation energy was checked against a measurement. In r²SCAN+rVV10, and mostly in Mo and W dichalcogenides, a cell about twice as large moved formation energies and levels by 0.02 eV on average (under 1% of the mean energy or gap), though a shallow carrier's can move by 0.2. In that functional VASP repeated 49 formation energies to 0.02 eV on average (0.7% of their mean size), and 99 levels to under 0.01 eV (0.3% of the gap). In 59 cases from across this kind, a search with three times the starts found an HSE06 state that was over 0.1 eV lower (4% of a typical gap) at 10 of 195 charges, by up to 0.85 eV, though at none in a Mo or W dichalcogenide.", "definitions": "A defect counts as named while its guests stay near their sites and no other atom leaves its own by most of a bond. Other defects of the same atoms, such as swaps, weren't searched in full. Charge transition levels are thermodynamic, between the lowest shapes and spins found at each charge, and include the weakly screened energy of charging a sheet in vacuum. Of the band gaps, only the screened hybrid's and G₀W₀'s have that energy too, so a level just beyond another method's edge (a negative depth) can be inside a free sheet's gap. The screened hybrid's depths can be a few tenths of an eV too large, as its gap is mostly wider than G₀W₀'s and lacks spin–orbit coupling. A substrate or a dielectric would narrow the gap, and make donors and acceptors shallower. A carrier spreads over the cell if its mean weight on the outer half of the atoms is over 60% of that on all. A charge that is only such a carrier isn't counted, and a method that doesn't hold a charge has no value for its levels. A defect that is positive at mid-gap acts as a donor, and one that is negative as an acceptor, while a neutral one may still be a deep trap. There two charges are given where a level lies within 0.1 eV, and a neutral defect's spread carrier counts as given up. The screening length is 2π times the in-plane polarisability. One-electron levels are Kohn–Sham eigenvalues above that method's valence band, aligned by the far atoms with no charge correction. They're among the ten bands on either side of the last filled one, less those that spread over the cell. Without spin or spin–orbit coupling each holds two electrons. HSE06's solid reservoirs have r²SCAN+rVV10's cells, which are scaled to its own minimum unless they hold layers, chains or molecules. In a limit that is rich in one of the host's elements, the monolayer sets the other's, and no further compound is considered. A method in which the monolayer is unstable against its elements has no such limits. Heights count from the bent sheet, and nearest atoms are in Å from the defect's middle, with z along the normal. Moments are Hirshfeld's. A small v is a vacancy.", "notes": ["HSE06 suits metals poorly, so its formation energies that rest on metallic Pt are less sure, though the levels don't rest on that. In HSE06, r²SCAN+rVV10 and rev-vdW-DF2 that metal has a cohesion of about 4.9, 6.1 and 5.9 eV an atom.", "In HSE06 the level to the charge +2 lies well inside the valence band, and isn't listed.", "At the charge -2, r²SCAN+rVV10 didn't hold a further electron at the defect."], "host_values": {"lattice_constants_Å": {"HSE06": [3.692], "r²SCAN+rVV10": [3.684], "rev-vdW-DF2": [3.719]}, "bonds_in_HSE06_Å": {"Pt–Se": [2.5]}, "band_gap_eV": {"HSE06": 1.98, "screened hybrid": 2.47, "r²SCAN+rVV10": 1.57, "rev-vdW-DF2": 1.3, "r²SCAN+rVV10 with spin–orbit coupling": 1.4, "G₀W₀ from r²SCAN, on HSE06's structure": 2.35}, "valence_band_from_the_vacuum_eV": {"HSE06": -6.13, "screened hybrid": -6.44, "r²SCAN+rVV10": -5.95, "rev-vdW-DF2": -5.86, "r²SCAN+rVV10 with spin–orbit coupling": -5.75}, "static_screening_length_in_r²SCAN+rVV10_Å": 45.9, "formation_energy_eV_per_formula_unit": {"HSE06": -1.55, "r²SCAN+rVV10": -1.06, "rev-vdW-DF2": -0.88}}, "formation_energy_when_neutral_eV": {"caution": "Some of these results are doubtful; see the notes after them.", "from α-B and solid Se (P3_121)": {"HSE06": 2.48, "r²SCAN+rVV10": 2.33, "rev-vdW-DF2": 2.14, "r²SCAN+rVV10 in the large cell": 2.43}, "on the two limits": "They are lower bounds, since a guest's own compounds with the host's elements may form first, which can raise them by several eV.", "Pt-rich, with B from α-B": {"HSE06": 1.7, "r²SCAN+rVV10": 1.79, "rev-vdW-DF2": 1.7}, "Se-rich, with B from α-B": {"HSE06": 2.48, "r²SCAN+rVV10": 2.33, "rev-vdW-DF2": 2.14}, "notes_on_the_results": {"caution": ["The defect overlaps its images, so this value depends on the cell's size. In r²SCAN+rVV10 it moves by +0.17 eV from Γ to the zone's boundary."]}}, "charge_with_the_Fermi_level_at_mid_gap": {"HSE06": "-1", "screened hybrid": "0 or -1", "r²SCAN+rVV10": "0 or -1", "rev-vdW-DF2": "0 or -1"}, "charges_stable_within_the_gap": {"HSE06": [1, 0, -1], "screened hybrid": [1, 0, -1]}, "charge_transition_levels": [{"transition": "(+1/0)", "from_the_vacuum_eV": {"HSE06": -5.98, "screened hybrid": -5.96, "r²SCAN+rVV10": -5.91, "rev-vdW-DF2": -5.89, "r²SCAN+rVV10 with spin–orbit coupling": -5.9, "r²SCAN+rVV10 in the large cell": -5.91}, "above_the_valence_band_eV": {"HSE06": 0.16, "screened hybrid": 0.48, "r²SCAN+rVV10": 0.04, "rev-vdW-DF2": -0.03, "r²SCAN+rVV10 with spin–orbit coupling": -0.15, "r²SCAN+rVV10 in the large cell": 0.04}, "below_the_conduction_band_eV": {"HSE06": 1.82, "screened hybrid": 1.99, "r²SCAN+rVV10": 1.54, "rev-vdW-DF2": 1.33, "r²SCAN+rVV10 with spin–orbit coupling": 1.54, "r²SCAN+rVV10 in the large cell": 1.53}}, {"transition": "(0/-1)", "from_the_vacuum_eV": {"HSE06": -5.25, "screened hybrid": -5.21, "r²SCAN+rVV10": -5.13, "rev-vdW-DF2": -5.11, "r²SCAN+rVV10 with spin–orbit coupling": -5.09, "r²SCAN+rVV10 in the large cell": -5.12}, "above_the_valence_band_eV": {"HSE06": 0.89, "screened hybrid": 1.23, "r²SCAN+rVV10": 0.82, "rev-vdW-DF2": 0.75, "r²SCAN+rVV10 with spin–orbit coupling": 0.66, "r²SCAN+rVV10 in the large cell": 0.83}, "below_the_conduction_band_eV": {"HSE06": 1.09, "screened hybrid": 1.24, "r²SCAN+rVV10": 0.76, "rev-vdW-DF2": 0.56, "r²SCAN+rVV10 with spin–orbit coupling": 0.73, "r²SCAN+rVV10 in the large cell": 0.75}}], "agreement_of_the_methods": "HSE06, r²SCAN+rVV10 and rev-vdW-DF2 agree on the sign of the formation energy from the elements, and span 0.34 eV, or 14% of the largest. HSE06, screened hybrid, r²SCAN+rVV10 and rev-vdW-DF2 agree on its charge at mid-gap, though a level lies close to there. From the vacuum, the 4 functionals' (+1/0) levels span 0.09 eV, or 5% of HSE06's gap. From the vacuum, the 4 functionals' (0/-1) levels span 0.14 eV, or 7% of HSE06's gap.", "states": [{"charge": 1, "method": "HSE06", "net_spin_μB": 2, "structure": "One B lies 0.99 Å inwards from a site of Se, with 3 Pt at 2.08 Å.", "largest_moments_μB": ["Se 0.31", "Se 0.31", "Se 0.31", "B 0.10", "Pt 0.08", "Pt 0.08", "Pt 0.08"], "Bader_charges_e": ["B +0.73"], "one_electron_levels_in_the_gap_eV": {"HSE06": ["0.68 (×2): down, empty, 70% on Se, 22% on Pt, 8% on B"], "r²SCAN+rVV10 with spin–orbit coupling": ["0.18: empty", "0.30: empty"]}, "charge_correction_eV": 0.71, "nearest_atoms": ["B 0.00 0.00 0.21", "Pt -1.77 1.02 -0.13", "Pt 1.77 1.02 -0.13", "Pt 0.00 -2.05 -0.13", "Se -1.87 -1.08 -1.47", "Se 1.87 -1.08 -1.47", "Se 0.00 2.16 -1.47", "Se 3.60 0.01 1.22", "Se -3.60 0.01 1.22", "Se -1.81 3.12 1.22", "Se 1.81 3.12 1.22", "Se 1.80 -3.13 1.22", "Se -1.80 -3.13 1.22"], "next_states_found": [{"higher_by_eV": {"HSE06": 0.08}, "net_spin_μB": 0, "structure": "One B lies 0.87 Å inwards and 0.49 Å sideways from a site of Se, with 3 Pt at 1.96 (×2) and 2.64 Å and 1 Se at 2.45 Å."}]}, {"charge": 0, "method": "HSE06", "net_spin_μB": 1, "structure": "One B lies 0.93 Å inwards and 0.11 Å sideways from a site of Se, with 3 Pt at 2.03, 2.08 and 2.16 Å.", "largest_moments_μB": ["Se 0.31", "Se 0.15", "Pt 0.08", "B 0.06", "Pt 0.05"], "Bader_charges_e": ["B +0.69"], "one_electron_levels_in_the_gap_eV": {"HSE06": ["0.12: up, filled, 77% on Se, 18% on Pt, 5% on B", "0.19: up, filled, 77% on Se, 17% on Pt, 6% on B", "0.31: down, filled, 75% on Se, 18% on Pt, 7% on B", "0.78: down, empty, 67% on Se, 24% on Pt, 9% on B"], "r²SCAN+rVV10 with spin–orbit coupling": ["0.03: filled", "0.16 (×2): filled", "0.37: empty"]}, "nearest_atoms": ["B 0.00 0.00 0.24", "Pt -0.07 -1.98 -0.19", "Pt 1.69 1.14 -0.17", "Pt -1.80 1.13 -0.15", "Se 1.80 -0.97 -1.49", "Se -1.94 -0.97 -1.49", "Se -0.07 2.28 -1.50", "Se -3.63 0.09 1.21", "Se 3.52 0.11 1.20", "Se -1.85 3.22 1.20", "Se 1.74 3.23 1.19", "Se 1.72 -3.05 1.18", "Se -1.85 -3.05 1.18"]}, {"charge": -1, "method": "HSE06", "net_spin_μB": 0, "structure": "One B lies 0.92 Å inwards from a site of Se, with 3 Pt at 2.08 Å. The sheet bends by 0.2 Å across the cell.", "Bader_charges_e": ["B +0.73"], "one_electron_levels_in_the_gap_eV": {"HSE06": ["0.38 (×2): filled, 73% on Se, 20% on Pt, 7% on B"], "r²SCAN+rVV10 with spin–orbit coupling": ["0.23 (×2): filled", "0.35 (×2): filled"]}, "charge_correction_eV": 0.72, "nearest_atoms": ["B 0.00 0.00 0.23", "Pt -1.76 1.02 -0.21", "Pt 0.00 -2.03 -0.21", "Pt 1.76 1.02 -0.21", "Se 1.88 -1.08 -1.52", "Se -1.88 -1.08 -1.52", "Se 0.00 2.17 -1.52", "Se -1.80 3.11 1.16", "Se 1.79 -3.11 1.16", "Se 3.59 0.01 1.16", "Se 1.80 3.11 1.16", "Se -3.59 0.01 1.16", "Se -1.79 -3.11 1.16"]}], "lowest_neutral_shapes_of_the_search": [{"method": "r²SCAN+rVV10, roughly, in the small cell", "above_the_lowest_eV": 0.0, "net_spin_μB": 1, "structure": "One B lies 0.89 Å inwards and 0.08 Å sideways from a site of Se, with 3 Pt at 2.04, 2.07 and 2.15 Å."}, {"method": "r²SCAN+rVV10, roughly, in the small cell", "above_the_lowest_eV": 1.46, "net_spin_μB": 1, "structure": "One B lies 0.48 Å inwards and 1.16 Å sideways from a site of Se, with 2 Pt at 2.00 and 2.04 Å and 1 Se at 2.11 Å. From it, that site's other neighbours are 1 Pt at 3.39 Å. Of the host's atoms, these have drawn apart: Pt–Se from 2.51 to 3.38 Å."}], "run_times": ["r²SCAN+rVV10 single point in our DFT code (36 atoms): 16 s on 4 vCPUs (AMD EPYC).", "r²SCAN+rVV10 rough relaxations of the search, up to eight in turn, in our DFT code, 15 runs (36 atoms): 40 to 1,125 s each on 4 vCPUs (AMD EPYC, Intel Xeon).", "relaxations with a learned potential, and not DFT (36 atoms): 5 s on one shared H100.", "relaxations with the learned potential PET-MAD, and not DFT (36 atoms): 72 s on 16 vCPUs (AMD EPYC).", "r²SCAN+rVV10 single point in our DFT code, 6 runs (75 atoms): 33 to 121 s each on 16 vCPUs (AMD EPYC, Intel Xeon).", "r²SCAN+rVV10 relaxation in our DFT code, 8 runs (75 atoms): 49 to 217 s each on 16 vCPUs (AMD EPYC, Intel Xeon).", "HSE06 single point in our DFT code (75 atoms): 15 s on one H200.", "HSE06 relaxation in our DFT code, 10 runs (75 atoms): 10 to 25 s each on one H200.", "HSE06 search for a lower electronic state in our DFT code, 4 runs (75 atoms): 23 to 31 s each on one H200.", "r²SCAN+rVV10 search for a lower electronic state in our DFT code, 5 runs (75 atoms): 142 to 574 s each on 16 vCPUs (AMD EPYC, Intel Xeon).", "screened hybrid single point in our DFT code (75 atoms): 23 s on one H200.", "screened hybrid single point with a search for a lower electronic state in our DFT code, 4 runs (75 atoms): 35 to 79 s each on one H200.", "rev-vdW-DF2 single point in our DFT code (75 atoms): 21 s on 16 vCPUs (AMD EPYC).", "rev-vdW-DF2 relaxation with a search for a lower electronic state in our DFT code, 4 runs (75 atoms): 50 to 138 s each on 16 vCPUs (AMD EPYC, Intel Xeon).", "r²SCAN+rVV10 spin–orbit single point in our DFT code (75 atoms): 12 s on one H100.", "r²SCAN+rVV10 spin–orbit single point with a search for a lower electronic state in our DFT code, 4 runs (75 atoms): 17 to 59 s each on one H200.", "r²SCAN+rVV10 single point in our DFT code (192 atoms): 16 s on one H200.", "r²SCAN+rVV10 relaxation in our DFT code, 4 runs (192 atoms): 18 to 75 s each on one H200.", "HSE06 search for a lower electronic state in our DFT code (75 atoms): 547 s on 32 vCPUs (AMD EPYC)."]}